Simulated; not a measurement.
{"formula": "GdPaTe4", "space_group": "Imm2", "property": "relaxed structure and formation energy", "method": {"name": "r²SCAN+rVV10", "program": "dft", "known_error": "On compounds of Pa to Cm in our tests, with or without rVV10, it missed over 50 measured formation enthalpies by 0.07 to 0.08 eV per atom and 147 volumes by 2.2% on average. Its competing phases and elements may have used any of our builds. Put on one zero, their energies agreed within 0.13 meV per atom in nine of ten, but about one magnetic run in fifty ended in another state."}, "notes": ["A learned potential took the relaxation's first steps, and DFT finished it. No distortion of lower symmetry was looked for, except any that an order of spins or orbitals brings, so the crystal may be unstable against one.", "The values with spin–orbit coupling rest on a further run, with no atom moved and the spins started along c. All the others leave it out. With Pa to Cm we haven't tested the coupling's effect on the formation energy against measurement, and it can differ much between functionals and between programs.", "The hull is built from a list of measured and predicted phases of these elements, in the same method. Most of those were relaxed by a learned potential and then loosely by DFT, which in a few left the potential's cell as it was.", "In our tests the cohesive energies of Th to Cm missed by up to 1 eV per atom.", "The states at the Fermi level are averaged over about 0.1 eV.", "A label such as Te1 counts that element's sites, in the structure's order.", "Our list of phases has no other structure of this formula, so none was compared.", "Few compounds of Pa have been made, so a missing competing phase is likelier than usual.", "A partly filled 5f shell has several states in r²SCAN, and a calculation can end in one that is up to 0.1 eV per atom above the lowest, with another gap and another ranking of the magnetic orders. In our tests, r²SCAN's volumes for metals with moments on uranium, plutonium or americium ran from 6% too small to 15% too large.", "Protactinium has no stable isotope, so this crystal is radioactive.", "r²SCAN+rVV10 can give a metal moments that are too large, or that the real one lacks, and can choose the wrong order."], "caution": "Some of these results are doubtful; see the notes after them.", "structure": {"cell": {"a": 4.173, "b": 6.144, "c": 14.228}, "sites": [["Gd", "2a", 0, 0, 0], ["Pa", "2a", 0, 0, 0.2738], ["Te", "2b", 0, 0.5, 0.3402], ["Te", "2b", 0, 0.5, 0.9328], ["Te", "4d", 0, 0.2518, 0.6397]], "relaxed_in": "r²SCAN+rVV10", "before_relaxation": {"source": "a guess, made by putting other elements into another crystal's structure, and relaxing or resizing it with learned potentials", "space_group": "Imm2", "cell": {"a": 4.237, "b": 6.145, "c": 14.222}, "sites": [["Gd", "2a", 0, 0, 0], ["Pa", "2a", 0, 0, 0.2715], ["Te", "2b", 0, 0.5, 0.3412], ["Te", "2b", 0, 0.5, 0.929], ["Te", "4d", 0, 0.2515, 0.6381]]}}, "values": {"formation_energy_eV_per_atom": -1.264, "energy_above_hull_meV_per_atom": 0, "cohesive_energy_eV_per_atom": 4.79, "band_gap_eV": 0.0, "states_at_fermi_level_per_eV_per_atom": 0.22, "unenhanced_sommerfeld_coefficient_mJ_per_K2_per_mol_of_atoms": 0.51, "density_g_per_cm3": 8.18, "volume_Å3_per_atom": 30.4, "magnetic_order": "ferromagnetic", "kind_of_order_is_decided_in_this_method": false, "net_moment_μB_per_formula_unit": 8.23, "formation_energy_with_spin_orbit_eV_per_atom": -1.265, "band_gap_with_spin_orbit_eV": 0.0, "states_at_fermi_level_with_spin_orbit_per_eV_per_atom": 0.19, "dimensions_of_bonding": 3, "is_polar": true, "nearest_neighbours_Å": {"Te–Te": 3.05, "Pa–Te": 3.08, "Gd–Te": 3.09}, "neighbours": {"Gd": "8 Te (2 at 3.09, 2 at 3.22 and 4 at 3.26 Å)", "Pa": "8 Te (2 at 3.08 and 6 at 3.21 Å)", "Te1": "2 Gd at 3.09 Å and 2 Pa at 3.21 Å", "Te2": "2 Pa at 3.08 Å and 2 Gd at 3.22 Å", "Te3": "2 Te at 3.05 and 3.09 Å, 2 Pa at 3.21 Å and 2 Gd at 3.26 Å"}, "shortest_distances_of_other_pairs_Å": {"Gd–Pa": 3.9}, "lowest_mixture_of_other_formulas": [{"formula": "Pa2Te5", "space_group": "C2/m", "share_of_atoms": 0.583, "formation_energy_eV_per_atom": -0.952, "structure_is_by_analogy": true}, {"formula": "Gd2Te3", "space_group": "Pnma", "share_of_atoms": 0.417, "formation_energy_eV_per_atom": -1.648, "structure_is_from": "the Materials Project"}], "energy_above_that_mixture_meV_per_atom": -22}, "notes_on_the_results": {"notes": ["Through its 8 Te, Gd shares faces with 2 Gd and 1 Pa, edges with 6 Pa, and corners with 2 Gd. Through its 8 Te, Pa shares faces with 1 Gd and 2 Pa, edges with 6 Gd, and corners with 2 Pa.", "The formation energy is relative to ferromagnetic hcp Gd, tetragonal Pa and trigonal Te.", "The relaxed crystal is itself among the listed phases, one built by analogy with a form of TbUTe₄.", "The moments on protactinium are the spins alone, without the orbital moment, which opposes the spin and is usually as large or larger. The real moments on protactinium, and their order, may be quite different, and in many such metals they vanish.", "The magnetic order is undecided, since the lowest states are too close to rank with confidence.", "Its electrons could fill whole bands, but these overlap the next by at least 1.30 eV. DFT can miss strong correlation in the 5f bands of protactinium, so the real states at the Fermi level may be quite different."]}, "run_times": {"relaxation_and_ground_state": ["The learned potential PET-OMat, first guess at the structure, which DFT may not use (6 atoms): 11 s on 4 vCPUs (AMD EPYC).", "r²SCAN+rVV10 single point, 7 runs (6 atoms, spin-polarised): from 11 s (200 k-points, light settings) to 21 s (240 k-points, light settings) on 4 vCPUs (AMD EPYC), summing to 1.7 min.", "r²SCAN+rVV10 single point, 13 runs (spin-polarised): from 12 s (12 atoms, 100 k-points, light settings) to 75 s (24 atoms, 128 k-points) on 16 vCPUs (AMD EPYC), summing to 5.8 min.", "r²SCAN+rVV10 relaxation, 5 runs (spin-polarised): from 22 s (6 atoms, 240 k-points, 6 steps) to 5.3 min (24 atoms, 128 k-points, 8 steps) on 16 vCPUs, summing to 8.5 min.", "r²SCAN+rVV10 single point with band energies (6 atoms, 512 k-points, bands at 210 k-points, spin-polarised): 37 s on 16 vCPUs (AMD EPYC).", "r²SCAN+rVV10 single point with density of states (6 atoms, 135 k-points, 1,080-point k-mesh for the density of states, spin-polarised): 23 s on 16 vCPUs (AMD EPYC).", "r²SCAN+rVV10+SOC single point with density of states (6 atoms, 135 k-points, 1,080-point k-mesh for the density of states): 54 s on 16 vCPUs (AMD EPYC).", "Together these used 4.4 vCPU-hours."]}}